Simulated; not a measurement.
{"formula": "MgMo2O7", "space_group": "P2_1/c", "property": "surface energy and band edges", "of": {"face": "(0 0 1)", "termination": "O, with half a plane of O at 0.16 Å and Mo at 1.70 Å beneath it as cut"}, "method": {"name": "r²SCAN on a slab, with HSE06 for the band edges that are marked so", "program": "dft", "known_error": "In our tests on ten faces, ionisation energies were on average 0.4 eV off in HSE06 and 0.8 in r²SCAN, and up to 1.1 and 1.7 too low (MgO), and seven faces' affinities 0.3 and 0.4 eV off on average, and up to 0.9 and 1.2; the surface energy is untested."}, "notes": ["The band edges are the crystal's own, and leave out the face's states in the gap.", "The cut isn't flat, but goes round some atoms.", "The cut breaks 4.3 Mg–O (2.03 Å) bonds per nm², for the two new faces together.", "The slab is bare and stoichiometric. A learned potential (PET-OMat) chose its cut and starting positions, from which r²SCAN relaxed it, with its middle held. A reconstruction may have been missed.", "The remaining notes are on the crystal's structure and ground state.", "In a wide-gap oxide of Ti, V, Nb, Ta, Mo or W, the gap in r²SCAN is typically 0 to 15% below the measured edge of absorption, by our tests."], "structure": {"cell": {"a": 8.139, "b": 5.708, "c": 15.038, "beta": 114.98}, "sites": [["Mg", "4e", 0.0145, 0.1271, 0.41], ["Mo", "4e", 0.2469, 0.626, 0.3633], ["Mo", "4e", 0.2914, 0.1341, 0.1276], ["O", "4e", 0.1102, 0.6133, 0.2388], ["O", "4e", 0.1392, 0.1341, 0.5651], ["O", "4e", 0.1767, 0.6301, 0.5966], ["O", "4e", 0.1945, 0.1088, 0.9216], ["O", "4e", 0.1975, 0.6194, 0.909], ["O", "4e", 0.3533, 0.1754, 0.2495], ["O", "4e", 0.4929, 0.6273, 0.3907]], "relaxed_in": "r²SCAN", "starting_structure": "a measured one from the Crystallography Open Database", "slab": {"atoms": 80, "thickness_A": 27.3, "surface_cell": {"a": 5.71, "b": 8.14, "gamma": 90.0}}}, "values": {"surface_energy_J_per_m2": 0.32, "ionisation_energy_eV": 9.24, "electron_affinity_eV": 5.19, "ionisation_energy_hse06_eV": 10.03, "electron_affinity_hse06_eV": 4.91, "gap_at_face_eV": 3.83, "filled_surface_states_above_valence_top_eV": 0.22, "tensile_surface_stress_averaged_over_directions_N_per_m": 0.7, "outer_atoms_move_out_from_slab_middle_A": {"O": 0.04}}, "ground_state": {"method": "r²SCAN", "program": "dft", "energy_above_hull_meV_per_atom": 6, "magnetic_order": "none"}, "notes_on_the_results": {"notes": ["Another cut of this face gives 0.21 J/m²."]}, "run_times": {"this_property": ["The learned potential PET-OMat, first guess at the structure, which DFT may not use (40 atoms): 11 s on 4 vCPUs (AMD EPYC).", "The learned potential PET-OMat, screening and relaxations of candidate slabs, 4 runs: from 3.2 min (at most 128 atoms, 1 face) to 19 min (at most 128 atoms, 12 faces) on 16 vCPUs (AMD EPYC), summing to 37 min.", "r²SCAN relaxation in a fixed cell, 8 runs (cell with vacuum): from 22 s (40 atoms, 6 k-points, 9 steps) to 4.2 min (200 atoms, 4 k-points, 8 steps) on 16 vCPUs (AMD EPYC), summing to 11 min.", "r²SCAN single point, 14 runs: from 7 s (40 atoms, 6 k-points, cell with vacuum) to 2.3 min (200 atoms, 6 k-points, cell with vacuum) on 16 vCPUs (AMD EPYC), summing to 8.5 min.", "r²SCAN single point (40 atoms, 6 k-points, cell with vacuum): 38 s on 4 vCPUs (AMD EPYC).", "r²SCAN single point with band energies, 4 runs (cell with vacuum): from 57 s (80 atoms, 12 k-points, bands at 29 k-points) to 4.5 min (200 atoms, 6 k-points, bands at 14 k-points) on 16 vCPUs (AMD EPYC), summing to 8.7 min.", "r²SCAN single point with band energies, 2 runs (40 atoms, 12 k-points, bands at 1 k-point): 18 to 19 s each on 4 vCPUs (AMD EPYC).", "HSE06 single point with band energies (40 atoms, 12 k-points, bands at 4 k-points): 55 s on 16 vCPUs (AMD EPYC).", "HSE06 single point, 2 runs (40 atoms, 6 k-points, cell with vacuum): 5.6 to 12 min each on 16 vCPUs (AMD EPYC).", "HSE06 single point, 2 runs (cell with vacuum): 13 min (80 atoms, 3 k-points) and 56 min (120 atoms, 2 k-points) on 32 vCPUs.", "Together these used 59 vCPU-hours.", "These runs were for 4 cuts of its faces together."]}}